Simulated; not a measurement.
{"formula": "LaCo2As2", "space_group": "I4/mmm", "property": "magnetic moments under pressure", "method": {"name": "r²SCAN, from cells of slightly less and more volume with the shape and atoms relaxed, at 0 K", "program": "dft", "known_error": "In our tests of r²SCAN on three strongly magnetic metals, the net moment's fall with pressure was within 12% of the measured one in two of them, but three times too small in YFe₂, and in 29 crystals whose d ln m/d ln V was 1 or more, another meta-GGA found no magnetic order in half, and typically differed by a factor of two in the rest."}, "notes": ["The remaining notes are on the crystal's structure and ground state.", "r²SCAN puts the magnetic metals Cr, Fe and Co too low in energy beside many of their compounds, so one that has been made can seem unstable, most of all where that element is among its competing phases.", "r²SCAN can give a metal moments that are too large, or that the real one lacks, and can choose the wrong order."], "caution": "The crystal's structure or ground state is in some doubt; see the notes after the results.", "structure": {"cell": {"a": 4.075, "c": 10.39}, "sites": [["La", "2a", 0, 0, 0], ["Co", "4d", 0, 0.5, 0.25], ["As", "4e", 0, 0, 0.359]], "relaxed_in": "r²SCAN", "starting_structure": "a calculated one from the Materials Project"}, "values": {"log_moment_slope_with_log_volume": 0.46, "hydrostatic_bulk_modulus_GPa": 93.9}, "ground_state": {"method": "r²SCAN", "program": "dft", "energy_above_hull_meV_per_atom": 59, "magnetic_order": "ferromagnetic"}, "notes_on_the_results": {"notes": ["With 2% less and more volume (steps of 0.02 in ln V), and the shape and atoms relaxed, in the same magnetic order, the pressure changes by +2.02 and −1.74 GPa, which is a bulk modulus of 93.9 GPa. Each 1% of volume changes a by 0.11% and c by 0.78%.", "The integral of the spin density's size, which is 0.49 μB per atom, changes by −1.21% when squeezed and by +0.63% when stretched, so d ln m/d ln V is 0.46. The net moment changes by −0.041 and +0.024 μB per formula unit.", "The remaining notes are on the crystal's structure and ground state.", "Learned potentials relaxed some other structures of this formula and put them higher, and DFT didn't calculate them, so one may still be lower."]}, "run_times": {"this_property": ["r²SCAN relaxation in a fixed cell, 7 runs (5 atoms, 972 k-points, spin-polarised): from 8 s (1 step) to 13 s (3 steps) on 16 vCPUs (AMD EPYC), summing to 67 s."]}}